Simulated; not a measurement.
{"formula": "PbGaF5", "space_group": "I4/m", "property": "effective masses", "method": {"name": "r²SCAN without spin–orbit coupling or phonons, as the bare bands' conductivity masses, averaged over each edge's carriers at 300 K", "program": "The DFT code and BoltzTraP2 26.3.1"}, "notes": ["A carrier's mass is the harmonic mean over directions.", "The distance to the next band is the least at one k-point, among the states within 0.1 eV of the edge.", "Spin–orbit coupling on its heavy atoms can change the masses markedly.", "Values are capped at 50 mₑ. A heavier mass is only rough, and the interpolation's noise can make it far too light.", "Coordinates of k are in the reciprocal axes of the conventional cell.", "The remaining notes are on the crystal's structure and ground state.", "Without spin–orbit coupling, the gap in r²SCAN of a halide of Tl or Pb is typically about 10% too narrow.", "With spin–orbit coupling a gap in r²SCAN is usually too narrow, so it needn't be nearer the real one than the gap without."], "caution": "Some of these results are doubtful; see the notes after them.", "structure": {"cell": {"a": 14.483, "c": 7.401}, "sites": [["Pb", "8h", 0.0485, 0.2249, 0], ["Pb", "8h", 0.2598, 0.429, 0], ["Ga", "4c", 0, 0.5, 0], ["Ga", "4e", 0, 0, 0.2518], ["Ga", "8h", 0.1839, 0.6658, 0], ["F", "2a", 0, 0, 0], ["F", "2b", 0, 0, 0.5], ["F", "4d", 0, 0.5, 0.25], ["F", "8h", 0.0633, 0.3852, 0], ["F", "8h", 0.12, 0.5471, 0], ["F", "8h", 0.2278, 0.2583, 0], ["F", "16i", 0.0451, 0.8787, 0.2465], ["F", "16i", 0.0974, 0.7078, 0.1729], ["F", "16i", 0.1063, 0.2423, 0.3249]], "relaxed_in": "r²SCAN", "starting_structure": "a calculated one from the Materials Cloud three-dimensional crystals database, as copied in the data set Massive Atomic Diversity"}, "values": {"electron_mass_mₑ": 0.78, "electron_masses_by_direction_mₑ": {"in the ab plane": 0.77, "along c": 0.8}, "electron_density_of_states_mass_mₑ": 0.76, "effective_density_of_conduction_states_at_300_K_per_cm3": 1.7e+19, "conduction_bottom_at": "Γ", "distance_to_the_next_conduction_band_eV": 0.26, "hole_mass_mₑ": 4.4, "hole_masses_by_direction_mₑ": {"in the ab plane": "over 50", "along c": 1.5}, "hole_density_of_states_mass_mₑ": 11, "effective_density_of_valence_states_at_300_K_per_cm3": 8.9e+20, "valence_top_at": "near k = (0.44, 0.33, 0.41)", "distance_to_the_next_valence_band_eV": 0.0}, "ground_state": {"method": "r²SCAN", "program": "dft", "energy_above_hull_meV_per_atom": 11, "magnetic_order": "none"}, "notes_on_the_results": {"notes": ["Holes, whose edge lies at a point near k = (0.44, 0.33, 0.41): 62 mₑ in the ab plane and 1.53 along c, with a harmonic mean of 4.36. Their density-of-states mass, with all bands and valleys, is 10.8 mₑ. At the edge's own wavevector, the next band lies 0.07 eV lower. Among the states within 0.1 eV of the edge, that vertical distance falls to zero.", "The remaining notes are on the crystal's structure and ground state.", "The crystal lies 11 meV per atom above another structure of this formula, one built by analogy with a form of BaGaF₅, in space group P2_12_12_1.", "The ground state's band edges weren't searched for again with spin–orbit coupling, so its gap with that may be too wide."], "on_the_method": {"known_error": "We have no test on bands as narrow as its holes', whose masses depend strongly on the functional, and whose real carriers often hop as small polarons."}}, "run_times": {"this_property": ["r²SCAN single point with band energies, 7 runs (56 atoms, 3×3×3 k-mesh): from 8 s (bands at 1 k-point) to 3.5 min (bands at 320 k-points) on 16 vCPUs, summing to 11 min.", "BoltzTraP2, band interpolation and Boltzmann transport (56 atoms, 10 bands, 427 irreducible k-points): 7 s on 4 vCPUs (Intel Xeon).", "Together these used 2.9 vCPU-hours."]}}